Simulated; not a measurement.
{"formula": "K2AuPuO6", "space_group": "I4/mmm", "property": "electric field gradients and quadrupole couplings", "method": {"name": "r²SCAN+U (U = 1 eV on Pu)", "program": "dft", "known_error": "These runs use the DFT code's usual PAW data, as the ground state did."}, "notes": ["The gradients are for atoms at rest. Vzz is the tensor's principal value of largest size. A coupling is the size of eQVzz/h, for the isotope's tabulated quadrupole moment Q (Stone, IAEA, INDC(NDS)-0833, 2021). A site's number counts its element's sites in the structure's order.", "Spin–orbit coupling is left out, which can move the gradients at and beside Au and Pu. In our tests it moved some heavy elements' by next to nothing, and Bi's in Bi₂Se₃ by over half.", "The gradients are those of the magnetic state, whose order, uneven filling of the orbitals or slight distortion can give a site a gradient or an asymmetry that the structure's symmetry forbids. Where it makes a site's atoms differ, the largest is given. An NQR line leaves out the hyperfine field of that order, which would split it.", "The remaining notes are on the crystal's structure and ground state.", "With spin–orbit coupling a gap in r²SCAN+U is usually too narrow, so it needn't be nearer the real one than the gap without.", "r²SCAN+U can choose the wrong magnetic order, or give one to a crystal that really has none."], "caution": "The crystal's structure or ground state is in some doubt; see the notes after the results.", "structure": {"cell": {"a": 5.729, "c": 9.432}, "sites": [["K", "4d", 0, 0.5, 0.25], ["Au", "2a", 0, 0, 0], ["Pu", "2b", 0, 0, 0.5], ["O", "4e", 0, 0, 0.3061], ["O", "8h", 0.2429, 0.2429, 0]], "relaxed_in": "r²SCAN+U (U = 1 eV on Pu)", "starting_structure": "a calculated one from the Alexandria database"}, "values": {"sites": {"K": {"Vzz_1e21_V_per_m2": -0.47, "asymmetry": 0.0, "isotope": "39K", "quadrupole_coupling_size_MHz": 0.679, "highest_NQR_line_MHz": 0.339}, "Au": {"Vzz_1e21_V_per_m2": 2.87, "asymmetry": 0.03, "Vzz_axis": "along c", "isotope": "197Au", "quadrupole_coupling_size_MHz": 37.9, "highest_NQR_line_MHz": 19.0}, "Pu": {"Vzz_1e21_V_per_m2": null}, "O1": {"Vzz_1e21_V_per_m2": 5.73, "asymmetry": 0.0, "isotope": "17O", "quadrupole_coupling_size_MHz": 3.54, "highest_NQR_line_MHz": 1.06}, "O2": {"Vzz_1e21_V_per_m2": 12.5, "asymmetry": 0.11, "isotope": "17O", "quadrupole_coupling_size_MHz": 7.74, "highest_NQR_line_MHz": 2.32}}}, "ground_state": {"method": "r²SCAN+U", "program": "dft", "energy_above_hull_meV_per_atom": 61, "magnetic_order": "antiferromagnetic"}, "notes_on_the_results": {"notes": ["In 10²¹ V/m², Vzz comes out as +106 (asymmetry 0.00) at Pu. That isn't given as a value, since the f shell may be partly filled, and this calculation can't be relied on for which of its orbitals are filled.", "By Löwdin's projections in the DFT code, Au's d orbitals hold 8.93 electrons, and dxy + dx²−y² − (dxz + dyz)/2 − dz² is −0.72, with z along the axis of Vzz. These counts move charge from anions to cations, so they compare only between sites with like neighbours, and to about 0.03 electron. A positive imbalance makes Vzz more positive, but uneven p orbitals, which aren't counted, often outweigh it.", "The gradient at Au is less sure than the known error says. Those of linear gold(I) were 11 to 38% too small, and those of square-planar gold(III) up to 1.9 mm/s off, most of all where the measured one is near zero.", "The remaining notes are on the crystal's structure and ground state.", "The ground state's moments on plutonium are the spins alone, without the orbital moments that spin–orbit coupling brings. The real moments on plutonium, and their order, may be quite different, or they may vanish.", "The electrons with a U may settle in several states, and this is the lowest that a search found in this cell."]}, "run_times": {"this_property": ["r²SCAN+U single point with electric field gradients (20 atoms, 128 k-points, spin-polarised): 4.0 min on 4 vCPUs (Intel Xeon).", "r²SCAN+U single point (20 atoms, 128 k-points, spin-polarised): 2.1 min on 16 vCPUs (Intel Xeon).", "Together these used 49 vCPU-minutes."]}}